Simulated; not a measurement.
{"formula": "HfNiAs", "space_group": "Pnma", "property": "Bader charges", "method": {"name": "r²SCAN, with Bader's analysis of the density", "program": "our DFT code", "known_error": "In our tests on over 100 crystals, our DFT code's and VASP's mean charges of an element differed by 0.01 e in the median, and by about 0.3 e at most, in perchlorates, where our DFT code's match a calculation with all the electrons."}, "notes": ["A Bader charge is not an oxidation state: in a salt it's usually smaller, and in an alloy it also counts how the atoms share the space.", "Our own script averages the atoms' charges, and gives any maximum of the density on a bond between two like atoms of a non-metal or metalloid to those atoms.", "Electrons between the atoms, as in an electride, count as an atom's unless the density has a maximum there.", "The values leave out spin–orbit coupling."], "structure": {"cell": {"a": 6.418, "b": 3.838, "c": 7.278}, "sites": [["Hf", "4c", 0.0139, 0.25, 0.1855], ["Ni", "4c", 0.1656, 0.25, 0.5752], ["As", "4c", 0.2828, 0.25, 0.8928]], "relaxed_in": "r²SCAN", "starting_structure": "a calculated one from the Materials Project"}, "values": {"mean_charges_e": {"Hf": 1.53, "Ni": -0.36, "As": -1.17}, "mean_basin_volumes_Å3": {"Hf": 13.8, "Ni": 12.7, "As": 18.4}}, "ground_state": {"method": "r²SCAN", "program": "our DFT code", "energy_above_hull_meV_per_atom": 23, "magnetic_order": "none"}, "notes_on_the_results": {"notes": ["The remaining notes are on the crystal's structure and ground state.", "The crystal lies 23 meV per atom above another structure of this formula, one from Alexandria in space group P6_3/mmc."]}, "run_times": {"this_property": ["Our DFT code, r²SCAN single point with Bader charges (12 atoms, 500 k-points): 68 s on 4 vCPUs (AMD EPYC)."]}}